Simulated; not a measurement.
{"formula": "InAlP2", "space_group": "I-42d", "property": "Seebeck coefficient against doping and temperature", "of": {"carriers": "electrons"}, "method": {"name": "Boltzmann equation at a constant relaxation time, on HSE06's bands with spin–orbit coupling, as our own script fitted them to its levels and r²SCAN's", "program": "The DFT code and BoltzTraP2 26.3.1"}, "notes": ["BoltzTraP2 interpolated the bands from 256 k-points that symmetry leaves distinct, and misses further points near the edges by about 1 meV.", "Each mass is that of one parabolic band with as many electrons and the same conductivity or Seebeck coefficient.", "The values without an axis are for grains of all orientations side by side.", "While one sign of carrier conducts, the coefficient depends on how the relaxation time changes with energy, and not on its length. The second set of values has scattering in proportion to the density of states, which in doped crystals missed measurements by more, nearly always falling short, and sometimes had the wrong sign.", "Doping only moves the Fermi level in the static crystal's bands, which is crude at 10²¹ per cm³. Phonon drag and polarons are left out, and whether the crystal can be so doped or so heated isn't calculated.", "The remaining notes are on the crystal's structure and ground state.", "The gap in r²SCAN is typically 20 to 30% too narrow, by our tests."], "caution": "Some of these results are doubtful; see the notes after them.", "structure": {"cell": {"a": 5.691, "c": 11.327}, "sites": [["In", "4a", 0, 0, 0], ["Al", "4b", 0, 0, 0.5], ["P", "8d", 0.2773, 0.25, 0.125]], "relaxed_in": "r²SCAN", "starting_structure": "a calculated one from the Alexandria database"}, "values": {"net_doping_per_cm3": [1e+18, 1e+19, 1e+20, 1e+21], "seebeck_coefficient_microvolt_per_K": {"300 K": [-389, -204, -102, -33], "600 K": [-529, -337, -181, -73], "900 K": [-618, -422, -243, -112]}, "seebeck_coefficient_with_scattering_by_density_of_states_microvolt_per_K": {"300 K": [-325, -141, -17, -8], "600 K": [-421, -228, -76, -23], "900 K": [-495, -300, -130, -40]}, "seebeck_coefficient_by_axis_microvolt_per_K": {"a": {"300 K": [-385, -199, -90, -38], "600 K": [-514, -322, -169, -80], "900 K": [-607, -411, -236, -119]}, "c": {"300 K": [-420, -243, -148, -22], "600 K": [-593, -399, -217, -57], "900 K": [-653, -455, -261, -93]}}, "conductivity_over_relaxation_time_1e18_per_ohm_m_s": {"300 K": [0.079, 0.78, 6.9, 58], "600 K": [0.072, 0.71, 6.7, 57], "900 K": [0.066, 0.66, 6.3, 56]}, "conductivity_over_relaxation_time_by_axis_1e18_per_ohm_m_s": {"a": {"300 K": [0.1, 1.0, 8.1, 61], "600 K": [0.088, 0.86, 7.5, 61], "900 K": [0.076, 0.75, 7.0, 61]}, "c": {"300 K": [0.028, 0.28, 4.5, 52], "600 K": [0.039, 0.4, 4.9, 49], "900 K": [0.046, 0.47, 5.0, 46]}}, "fermi_level_above_the_conduction_band_bottom_eV": {"300 K": [-0.05, 0.02, 0.14, 0.4], "600 K": [-0.17, -0.04, 0.11, 0.39], "900 K": [-0.32, -0.14, 0.06, 0.37]}, "conductivity_mass_in_electron_masses": {"300 K": [0.36, 0.36, 0.41, 0.49], "600 K": [0.39, 0.4, 0.42, 0.5], "900 K": [0.43, 0.43, 0.44, 0.5]}, "seebeck_mass_in_electron_masses": {"300 K": [0.44, 0.46, 0.79, 1.1], "600 K": [0.66, 0.68, 0.87, 1.3], "900 K": [0.87, 0.89, 0.99, 1.4]}, "highest_power_factor_over_relaxation_time_1e10_W_per_m_K2_s": {"300 K": 8.7, "600 K": 30, "900 K": 70}, "doping_at_that_power_factor_per_cm3": {"300 K": 3e+20, "600 K": 1e+21, "900 K": 1e+21}, "seebeck_coefficient_at_that_power_factor_microvolt_per_K": {"300 K": -71, "600 K": -73, "900 K": -112}, "with_a_coefficient_of_at_least_100_microvolt_per_K": {"highest_power_factor_over_relaxation_time_1e10_W_per_m_K2_s": {"300 K": 7.4, "600 K": 29}, "doping_at_that_power_factor_per_cm3": {"300 K": 1e+20, "600 K": 5e+20}, "seebeck_coefficient_at_that_power_factor_microvolt_per_K": {"300 K": -100, "600 K": -102}}, "gap_of_these_bands_eV": 2.33}, "ground_state": {"method": "r²SCAN", "program": "dft", "energy_above_hull_meV_per_atom": 0, "magnetic_order": "none"}, "notes_on_the_results": {"notes": ["The bands are r²SCAN's, corrected by a fit to HSE06's own levels at 56 k-points. Near the edges the fit misses a point that is left out of it by about 7 meV, on average.", "The bands have a gap of 2.33 eV, against a gap of 1.98 eV in r²SCAN with spin–orbit coupling.", "Within 0.3 eV of their bottom, the conduction bands have minima at Γ (one valley) and at the zone-boundary point k = (0, 0, 1) (one valley, shared by 2 bands, 0.13 eV higher). Here k is in the reciprocal axes of the conventional cell. Valleys with a barrier of under 15 meV between them count as one.", "The highest power factor is sought among the dopings of 10¹⁷ to 10²¹ per cm³ that give the coefficient the carriers' own sign, and leave the Fermi level within 0.5 eV of the gap. At 600 and 900 K it is still rising at one of those limits. At 300 and 600 K its coefficient is under 100 μV/K in size, so the carriers' own conduction of heat would leave a poor thermoelectric."], "on_the_method": {"known_error": "In our only tests with gaps over 1 eV in r²SCAN, on three oxides and TiCoSb, whose gaps reach 2.2 eV, it fell short of all 14 measured coefficients, typically by a third."}}, "run_times": {"this_property": ["r²SCAN+SOC single point with band energies, 3 runs (8 atoms, 75 k-points): from 11 s (bands at 27 k-points) to 25 s (bands at 135 k-points) on 16 vCPUs (AMD EPYC), summing to 57 s.", "r²SCAN+SOC single point with band energies, 3 runs (8 atoms, 75 k-points): from 15 s to 16 s (both of those: bands at 8 k-points) on 4 vCPUs (AMD EPYC), summing to 47 s.", "Gaussian-process model of a hybrid's correction to the bands, 3 runs: 2 s each on 4 vCPUs (AMD EPYC), summing to 6 s.", "HSE06+SOC single point with band energies, 2 runs (8 atoms, 32 k-points, light settings): 1.7 min (bands at 20 k-points) and 2.3 min (bands at 28 k-points) on 16 vCPUs (AMD EPYC).", "BoltzTraP2, band interpolation and Boltzmann transport (8 atoms, 22 bands, 256 irreducible k-points): 11 s on 4 vCPUs (AMD EPYC).", "BoltzTraP2, band interpolation and search for valleys (8 atoms, 22 bands, 256 irreducible k-points): 10 s on 4 vCPUs (AMD EPYC).", "Together these used 84 vCPU-minutes."]}}